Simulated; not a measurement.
{"formula": "Ca2CuIn3", "space_group": "Pmm2", "property": "orbital make-up of the electronic states", "method": {"name": "r²SCAN, with Löwdin's projections of the states", "program": "our DFT code", "known_error": "In our tests on 61 crystals, our DFT code and VASP agreed within 0.05 eV on a centre and 1 point on a share nine times in ten, but another choice of orbitals often changes a share by 10 to 60% of itself, and typically moves a centre by 0.1 eV, or by 0.3 for an early metal's d and 0.7 for a metal's p."}, "notes": ["Our DFT code projects the states on free atoms' orbitals, made orthogonal by Löwdin's method, and our own script averages over energy, so counts and shares are approximate.", "A shell's centre is the mean energy of the middle 80% of its filled states, over all its element's atoms, and its marks are the means around their 10% and 90% points. Its count includes its share of the bonds, so a formally empty shell has one too.", "Energies are from the Fermi level, and states are counted down to −12 eV, or −17 for In 5s and In 5p. A shell may have gaps between its marks, so its centre is a mean and needn't be a level. Weight in a distant band can pull a mark far out, and the centre too.", "Densities of states are of both spins, and are converged to about 5%, except beside narrow peaks and in dips. Those at the Fermi level are averaged over about 0.1 eV, so beside a steep edge they take in its tail.", "The rest of the states lies in shells that aren't named, such as most elements' outer s, or in no orbital, as between the atoms. Most metals' empty p shells aren't projected on, so their neighbours' counts and shares take in part of that weight.", "The empty d shell of Ca is projected on for the shares, and not for the counts.", "The d shell of Ca is wide enough to take in part of the neighbours' states, so its weight at the Fermi level can be too high.", "These states are calculated without spin–orbit coupling, which would split In 5p."], "values": {"filled_shells": {"Cu 3d": {"electrons_per_atom": 9.8, "centre_eV": -2.77, "lower_mark_eV": -3.1, "upper_mark_eV": -2.3}, "In 5s": {"electrons_per_atom": 1.3, "centre_eV": -5.7, "lower_mark_eV": -7.8, "upper_mark_eV": -2.1}, "In 5p": {"electrons_per_atom": 2.7, "centre_eV": -2.23, "lower_mark_eV": -5.8, "upper_mark_eV": -0.5}}, "states_at_the_fermi_level_per_eV_per_atom": 0.33, "mean_states_per_eV_per_atom_in_ranges_from_the_fermi_level": {"−1.5 to 0 eV": 0.49, "−0.3 to 0 eV": 0.36, "0 to 0.3 eV": 0.32, "0 to 1.5 eV": 0.41}, "shares_at_the_fermi_level_percent": {"In 5p": 58, "Ca 3d": 30, "Cu 3d": 3, "In 5s": 3, "the rest": 6}, "states_at_the_fermi_level_per_eV_per_atom_of_its_element": {"Ca 3d": 0.3, "Cu 3d": 0.069, "In 5s": 0.02, "In 5p": 0.38}}, "structure": {"cell": {"a": 3.714, "b": 4.786, "c": 8.364}, "sites": [["Ca", "1a", 0, 0, 0], ["Ca", "1b", 0, 0.5, 0.4695], ["Cu", "1c", 0.5, 0, 0.3082], ["In", "1c", 0.5, 0, 0.626], ["In", "1d", 0.5, 0.5, 0.1633], ["In", "1d", 0.5, 0.5, 0.817]], "relaxed_in": "r²SCAN", "starting_structure": "a calculated one from the Alexandria database"}, "ground_state": {"method": "r²SCAN", "program": "our DFT code", "energy_above_hull_meV_per_atom": 56, "magnetic_order": "none"}, "notes_on_the_results": {"notes": ["Within 1.5 eV of the Fermi level the density of states, per eV and atom and averaged over about 0.1 eV, is highest (0.59) at −1.10 eV. Within 1.5 eV of the Fermi level it is lowest (0.31) at +0.10 eV.", "The remaining notes are on the crystal's structure and ground state.", "Another structure of this formula, one from the Materials Project in space group Cm, lies 17 meV per atom below the crystal."]}, "run_times": {"this_property": ["Our DFT code, r²SCAN single point with density of states, 2 runs (6 atoms, 400 k-points, 2,016-point k-mesh for the density of states): 36 to 52 s each on 16 vCPUs (Intel Xeon).", "Of these, the runs added for the analysis of the shells (methods run: r²SCAN) used 9.6 vCPU-minutes.", "Of these, the runs added for the analysis of the Fermi level (methods run: r²SCAN) used 14 vCPU-minutes.", "A calculation may also rest on runs that weren't added for it."]}}